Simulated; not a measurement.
{"formula": "RbMoF4", "space_group": "P2_1/c", "property": "band gap", "method": {"name": "HSE06, without phonons or spin–orbit coupling", "program": "dft", "known_error": "In our one test on a magnet of a 4d or 5d metal HSE06's gap was about 2 eV wider than the measured one, and in 44 magnetic insulators of 3d metals it missed by 0.7 eV on average."}, "notes": ["Excitations within a partly filled d shell can absorb light far below this gap.", "An atomic sphere holds only a third to three quarters of a 4d or 5d ion's spin.", "Coordinates of k are in the reciprocal axes of the conventional cell.", "The remaining notes are on the crystal's structure and ground state.", "The gap in r²SCAN+U may be too narrow, but a U on Mo or W can also open a gap in a crystal that is really a metal.", "r²SCAN+U can choose the wrong magnetic order, or give one to a crystal that really has none."], "structure": {"cell": {"a": 6.652, "b": 5.683, "c": 5.264, "beta": 87.56}, "sites": [["Rb", "2a", 0, 0, 0], ["Mo", "2d", 0.5, 0, 0.5], ["F", "4e", 0.2035, 0.077, 0.4802], ["F", "4e", 0.4244, 0.6779, 0.3368]], "relaxed_in": "r²SCAN+U (U = 2.7 eV on Mo)", "starting_structure": "a calculated one from the Alexandria database"}, "values": {"band_gap_eV": 3.66, "gap_type": "indirect", "valence_top_at": "zone-boundary point k = (0.5, 0, 0.5)", "conduction_bottom_at": "Γ", "least_direct_gap_eV": 3.71, "least_direct_gap_at": "zone-boundary point k = (0.5, 0, 0)", "sizes_of_the_largest_moments_within_atomic_spheres_μB": {"Mo": 1.69}}, "ground_state": {"method": "r²SCAN+U", "program": "dft", "energy_above_hull_meV_per_atom": 1, "band_gap_eV": 3.93, "magnetic_order": "antiferromagnetic"}, "run_times": {"this_property": ["HSE06 single point with band energies (12 atoms, 36 k-points, bands at 6 k-points, spin-polarised): 31 s on 16 vCPUs (Intel Xeon).", "PBEsol+U single point (12 atoms, 12 k-points, spin-polarised): 5 s on 4 vCPUs (Intel Xeon).", "HSE06 single point (12 atoms, 36 k-points, spin-polarised): 16 s on 16 vCPUs (Intel Xeon).", "Together these used 13 vCPU-minutes."]}}